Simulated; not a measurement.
{"material": "amorphous SiO₂/largely crystalline HfO₂ with an oxide layer of 50% Ca and 50% Pb", "family": "dipole layers between amorphous silica and largely crystalline hafnia", "design": {"dopant": "Ca", "codopant": "Pb", "share": 50}, "added_cations_1e14_per_cm2": {"Ca": 3.63, "Pb": 3.63}, "method": "Learned potentials made this structure. NEP89 quenched the two films, and PET-MAD relaxed them, and then, with every mass set to 25 u, melted the middle of the stack at 5000 K, held it at 3200 K for 4.5 ps, cooled it to 1400 K in 9 ps and then to 100 K, and relaxed it. r²SCAN at 500 eV (PAW, Γ point, dipole correction) then relaxed it for up to 12 steps, towards 0.12 eV/Å. Atoms tagged 0 stayed where the potentials put them, and those tagged 2 moved as one body. The undoped stacks' and crystalline oxides' values were calculated beforehand in the DFT code, with the same PAW files. A threshold shift is the vacuum step of a blank, which is the same stack with a layer of HfO₂, less this stack's.", "check_against_measurements": "This method missed its check: for six elements, differences between mean shifts were 0.32 V off, where 0.25 was allowed and predicting no change gives 0.44. That supports a large change's direction, and not its size. The other quantities are unchecked. No measured shift was compared for Ca. No measured shift was compared for Pb.", "limits": "There is no silicon channel, gate metal or fixed charge, and the layer was put at the interface by hand. The potentials have no explicit long-range electrostatics. PET-MAD's energies favour large dipoles more than r²SCAN's do, so it probably exaggerates differences between layers. The slab's free faces can set its gap. The melt's height is fixed by an assumed volume for each oxide, which the added thickness mostly repeats.", "note": "This is one small glass. Its step scatters from glass to glass by 0.6 to 1.2 V, depending on the layer, so only the mean of many is a prediction. A state's shares are as the DFT code divides it among the atoms, and another division would give other shares.", "zero_of_the_shifts": "The blank only adds HfO₂ to HfO₂, which should shift nothing, yet its vacuum step lies 0.26 ± 0.05 V from that of the stack with no layer, for an unknown cause. So the zero of these shifts is unsure by about that much, and those from the blank were mostly more negative than the measured ones.", "threshold_shift_of_all_cells_V": {"mean": -0.841, "standard_error": 0.073, "cells": 128, "mean_from_the_stack_with_no_layer": -0.576}, "r2SCAN": {"vacuum_step_hafnia_less_silica_eV": 0.104, "slab_gap_eV": 3.018, "highest_filled_state_shares": {"Si": 0.0, "O": 0.71, "Hf": 0.06, "Ca": 0.0, "Pb": 0.23}, "lowest_empty_state_shares": {"Si": 0.01, "O": 0.34, "Hf": 0.01, "Ca": 0.04, "Pb": 0.6}, "threshold_shift_V": -1.644, "largest_force_left_eV_per_angstrom": 0.097, "dopants": {"Ca": {"effective_coordination_number": 4.38, "oxygen_bond_angstrom": 2.293, "share_of_its_oxygens_on_Si": 0.57, "share_of_its_oxygens_on_Hf": 0.43}, "Pb": {"effective_coordination_number": 3.44, "oxygen_bond_angstrom": 2.357, "share_of_its_oxygens_on_Si": 0.43, "share_of_its_oxygens_on_Hf": 0.57}}, "Si_O_Si_bridges": 43, "oxygens_on_one_Si": 10, "O_O_bonds": 0}, "structure_from_the_learned_potentials": {"cell_angstrom": [10.5, 10.5, 30.0], "elements": "Si O Si O O O O Si Si Si O Si Si O O O O O Si O O O Si Si O O Si O O Si Si O Si O O O O O Si O O Si O O O O O Si Si O O O O Si Si O O O O O O Si Si O O O O Si O Si O O O Hf Hf O Hf Hf O Hf Hf O O O O O O O O O Hf Hf Hf O O O O O O O Hf Hf Hf Hf O O O O Hf O O O Hf O O Hf O O O O O Hf O O O O O Hf O O O O Hf O Hf Hf Hf Hf O O O O O Hf O O Ca Pb O Ca O Pb O Pb O O Ca Pb O Ca", "tags": "1111100100001101100111010101011000010011100001010010110000011100101110112221112112112111112221111212111212121111121222121121221211121111121112211111111111111111", "positions_angstrom": [[6.829, 6.879, 10.112], [8.653, 1.796, 12.016], [0.268, 3.801, 10.5], [2.39, 9.051, 12.322], [7.298, 0.218, 10.221], [4.228, 0.771, 6.32], [3.615, 0.023, 8.674], [9.949, 6.541, 10.426], [8.544, 1.323, 6.436], [1.654, 8.799, 6.94], [7.317, 7.693, 6.417], [6.32, 3.353, 6.472], [5.729, 6.738, 15.12], [6.823, 3.243, 10.505], [10.498, 6.438, 8.861], [6.816, 6.3, 16.292], [5.296, 5.418, 14.293], [3.289, 8.769, 6.771], [4.272, 9.977, 7.289], [6.441, 8.369, 10.632], [0.513, 0.307, 12.581], [7.791, 9.73, 15.31], [1.027, 1.058, 6.151], [5.639, 2.765, 9.533], [3.034, 5.487, 8.337], [4.913, 1.547, 10.325], [7.544, 6.204, 7.06], [8.335, 6.565, 10.758], [8.376, 9.32, 8.3], [4.743, 1.425, 11.964], [8.162, 3.263, 11.38], [3.107, 3.1, 7.446], [0.102, 6.146, 7.281], [7.594, 2.522, 5.887], [7.888, 10.376, 6.02], [9.21, 3.562, 10.131], [9.104, 5.886, 6.753], [1.35, 9.315, 8.482], [2.06, 0.082, 12.013], [9.841, 0.397, 10.175], [0.187, 5.271, 11.195], [2.081, 4.222, 7.981], [1.308, 1.248, 7.757], [0.946, 4.78, 6.974], [2.177, 1.953, 5.373], [0.571, 2.589, 11.541], [8.712, 1.345, 8.08], [6.806, 9.748, 11.445], [7.343, 9.203, 7.02], [6.665, 4.953, 6.479], [5.076, 2.776, 12.738], [1.139, 9.95, 5.893], [5.624, 0.041, 12.234], [3.991, 5.346, 9.768], [8.544, 0.18, 9.204], [5.803, 9.532, 7.412], [6.145, 2.661, 7.95], [0.892, 7.412, 6.632], [7.179, 6.339, 8.638], [6.512, 7.762, 14.087], [1.312, 3.679, 9.298], [10.105, 1.225, 11.572], [2.012, 0.276, 8.868], [4.918, 3.121, 5.635], [3.022, 5.597, 11.026], [10.025, 1.533, 5.791], [1.891, 0.479, 10.429], [7.859, 8.68, 14.067], [4.48, 3.856, 9.59], [3.613, 2.255, 6.146], [5.336, 6.2, 10.207], [7.92, 9.379, 12.564], [2.009, 9.656, 22.778], [9.015, 7.984, 23.908], [0.276, 5.548, 22.3], [0.221, 6.344, 20.244], [9.021, 2.612, 21.654], [2.535, 6.782, 15.861], [9.025, 4.558, 22.806], [3.62, 5.542, 18.614], [5.491, 7.997, 20.208], [7.266, 6.74, 24.036], [5.238, 4.413, 18.462], [7.354, 1.034, 21.503], [5.513, 1.592, 23.483], [0.225, 8.934, 20.51], [7.313, 8.88, 20.569], [0.215, 7.804, 11.041], [2.232, 7.12, 18.383], [5.692, 1.807, 19.792], [3.756, 0.257, 23.315], [7.257, 0.256, 23.327], [5.513, 7.993, 23.902], [5.532, 9.819, 19.046], [1.951, 1.784, 19.695], [9.015, 1.762, 19.648], [3.772, 1.124, 21.482], [3.768, 9.179, 24.618], [0.054, 1.152, 17.575], [9.016, 1.588, 23.498], [0.26, 0.359, 19.482], [9.003, 2.475, 17.374], [3.746, 0.379, 19.551], [3.776, 5.551, 22.298], [3.101, 5.145, 16.622], [2.015, 1.592, 23.48], [7.261, 6.25, 20.286], [2.004, 7.086, 22.102], [6.99, 5.716, 18.248], [3.785, 3.653, 21.225], [7.284, 1.118, 17.662], [4.021, 1.412, 17.844], [2.006, 2.663, 21.623], [5.526, 4.565, 22.795], [10.243, 4.087, 17.467], [0.255, 0.254, 23.325], [5.506, 7.085, 22.096], [3.765, 6.738, 24.039], [2.038, 9.836, 19.013], [0.261, 9.174, 24.627], [5.64, 2.266, 15.886], [7.336, 0.263, 19.576], [7.255, 9.177, 24.627], [8.917, 6.769, 18.321], [2.025, 4.562, 22.797], [0.266, 6.734, 24.045], [7.284, 3.62, 21.29], [7.281, 5.549, 22.298], [0.249, 3.638, 21.268], [8.126, 4.209, 12.675], [3.724, 6.384, 20.449], [5.515, 9.657, 22.766], [5.744, 2.571, 17.838], [9.012, 9.611, 18.83], [0.434, 5.769, 18.248], [9.018, 7.84, 20.136], [5.525, 2.67, 21.693], [2.012, 7.988, 23.907], [3.766, 8.98, 20.63], [7.554, 3.795, 17.986], [0.239, 1.063, 21.479], [9.018, 7.081, 22.1], [9.009, 9.652, 22.781], [2.037, 8.04, 20.2], [5.364, 6.978, 18.504], [8.685, 2.931, 15.423], [6.522, 3.475, 14.308], [1.968, 2.633, 17.455], [2.087, 6.319, 14.036], [9.245, 8.416, 16.67], [3.221, 1.073, 12.502], [5.744, 10.463, 16.045], [0.562, 6.924, 16.512], [9.675, 4.519, 14.389], [9.209, 7.838, 14.349], [4.408, 7.55, 15.67], [0.604, 7.87, 13.238], [2.439, 7.833, 10.412], [1.955, 4.524, 18.953], [3.596, 4.783, 13.077]]}, "structure_after_r2SCAN": {"cell_angstrom": [10.5, 10.5, 30.0], "elements": "Si O Si O O O O Si Si Si O Si Si O O O O O Si O O O Si Si O O Si O O Si Si O Si O O O O O Si O O Si O O O O O Si Si O O O O Si Si O O O O O O Si Si O O O O Si O Si O O O Hf Hf O Hf Hf O Hf Hf O O O O O O O O O Hf Hf Hf O O O O O O O Hf Hf Hf Hf O O O O Hf O O O Hf O O Hf O O O O O Hf O O O O O Hf O O O O Hf O Hf Hf Hf Hf O O O O O Hf O O Ca Pb O Ca O Pb O Pb O O Ca Pb O Ca", "tags": "1111100100001101100111010101011000010011100001010010110000011100101110112221112112112111112221111212111212121111121222121121221211121111121112211111111111111111", "positions_angstrom": [[6.82, 6.897, 10.1], [8.621, 1.815, 11.968], [0.252, 3.816, 10.476], [2.363, 9.078, 12.363], [7.254, 0.26, 10.156], [4.228, 0.771, 6.32], [3.615, 0.023, 8.674], [9.953, 6.566, 10.422], [8.544, 1.323, 6.436], [1.654, 8.799, 6.94], [7.317, 7.693, 6.417], [6.32, 3.353, 6.472], [5.763, 6.692, 14.924], [6.818, 3.245, 10.47], [10.498, 6.438, 8.861], [6.914, 6.349, 16.073], [5.353, 5.324, 14.184], [3.289, 8.769, 6.771], [4.272, 9.977, 7.289], [6.395, 8.399, 10.539], [0.487, 0.351, 12.59], [7.697, 9.592, 15.155], [1.027, 1.058, 6.151], [5.627, 2.765, 9.522], [3.034, 5.487, 8.337], [4.868, 1.549, 10.279], [7.544, 6.204, 7.06], [8.336, 6.629, 10.74], [8.376, 9.32, 8.3], [4.702, 1.424, 11.916], [8.163, 3.29, 11.328], [3.107, 3.1, 7.446], [0.102, 6.146, 7.281], [7.594, 2.522, 5.887], [7.888, 10.376, 6.02], [9.207, 3.571, 10.07], [9.104, 5.886, 6.753], [1.35, 9.315, 8.482], [2.025, 0.098, 12.02], [9.824, 0.372, 10.188], [0.166, 5.277, 11.178], [2.081, 4.222, 7.981], [1.308, 1.248, 7.757], [0.946, 4.78, 6.974], [2.177, 1.953, 5.373], [0.544, 2.6, 11.514], [8.712, 1.345, 8.08], [6.756, 9.769, 11.358], [7.343, 9.203, 7.02], [6.665, 4.953, 6.479], [5.059, 2.782, 12.646], [1.139, 9.95, 5.893], [5.566, 0.029, 12.166], [3.988, 5.348, 9.762], [8.544, 0.18, 9.204], [5.803, 9.532, 7.412], [6.145, 2.661, 7.95], [0.892, 7.412, 6.632], [7.179, 6.339, 8.638], [6.459, 7.686, 13.8], [1.322, 3.675, 9.297], [10.076, 1.241, 11.564], [2.012, 0.276, 8.868], [4.918, 3.121, 5.635], [3.012, 5.578, 11.014], [10.025, 1.533, 5.791], [1.872, 0.473, 10.427], [7.804, 8.605, 13.873], [4.482, 3.866, 9.569], [3.613, 2.255, 6.146], [5.326, 6.212, 10.192], [7.905, 9.404, 12.43], [1.98, 9.514, 22.504], [8.986, 7.843, 23.634], [0.246, 5.406, 22.026], [0.223, 6.214, 19.964], [8.992, 2.48, 21.397], [2.564, 6.752, 15.747], [8.995, 4.417, 22.532], [3.584, 5.361, 18.396], [5.46, 7.87, 19.943], [7.236, 6.598, 23.762], [5.211, 4.281, 18.128], [7.318, 0.908, 21.231], [5.484, 1.45, 23.208], [0.205, 8.798, 20.257], [7.287, 8.743, 20.308], [0.251, 7.81, 11.033], [2.244, 6.977, 18.084], [5.645, 1.668, 19.522], [3.727, 0.115, 23.041], [7.228, 0.114, 23.053], [5.483, 7.851, 23.628], [5.51, 9.681, 18.772], [1.936, 1.642, 19.414], [8.987, 1.633, 19.376], [3.738, 1.008, 21.215], [3.738, 9.037, 24.344], [0.049, 1.033, 17.325], [8.986, 1.447, 23.224], [0.239, 0.211, 19.223], [8.973, 2.325, 17.152], [3.716, 0.241, 19.295], [3.746, 5.409, 22.024], [3.088, 5.054, 16.36], [1.985, 1.451, 23.206], [7.232, 6.112, 20.013], [1.975, 6.944, 21.828], [6.959, 5.592, 18.002], [3.76, 3.54, 20.917], [7.266, 0.986, 17.411], [3.992, 1.261, 17.564], [1.979, 2.528, 21.356], [5.496, 4.423, 22.521], [10.212, 3.977, 17.134], [0.225, 0.113, 23.051], [5.476, 6.943, 21.822], [3.736, 6.596, 23.765], [2.009, 9.686, 18.741], [0.232, 9.033, 24.353], [5.618, 2.12, 15.639], [7.31, 0.122, 19.319], [7.225, 9.036, 24.353], [8.907, 6.602, 18.088], [1.995, 4.421, 22.523], [0.236, 6.592, 23.771], [7.252, 3.486, 21.017], [7.251, 5.407, 22.024], [0.221, 3.505, 20.994], [8.15, 4.252, 12.596], [3.678, 6.269, 20.184], [5.485, 9.516, 22.492], [5.728, 2.428, 17.581], [8.987, 9.473, 18.577], [0.395, 5.638, 17.964], [9.001, 7.707, 19.884], [5.495, 2.535, 21.434], [1.982, 7.846, 23.633], [3.735, 8.86, 20.367], [7.528, 3.677, 17.709], [0.213, 0.934, 21.202], [8.989, 6.94, 21.826], [8.98, 9.51, 22.507], [2.014, 7.898, 19.93], [5.327, 6.824, 18.259], [8.663, 2.791, 15.2], [6.576, 3.399, 14.174], [1.954, 2.476, 17.174], [2.129, 6.31, 13.91], [9.102, 8.224, 16.448], [3.186, 1.101, 12.484], [5.606, 10.324, 15.819], [0.51, 6.826, 16.256], [9.726, 4.462, 14.382], [9.132, 7.736, 14.137], [4.449, 7.492, 15.496], [0.602, 7.809, 13.246], [2.494, 7.833, 10.48], [1.906, 4.366, 18.678], [3.584, 4.722, 13.072]]}, "run_times": ["melt and quench of 2 cells with the learned potential PET-MAD, 64 runs (160 atoms): 2,418 to 5,605 s each on 4 vCPUs (AMD EPYC, Intel Xeon).", "r²SCAN relaxation, 128 runs (160 atoms): 101 to 1,026 s each on 16 vCPUs (AMD EPYC, Intel Xeon).", "HSE06 single point, 4 runs (160 atoms): 413 to 654 s each on 16 vCPUs (AMD EPYC)."]}